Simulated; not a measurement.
{"formula": "BaAlNbO5", "space_group": "C2/c", "property": "point defect", "of": {"defect": "Nb on Al's site"}, "method": {"name": "HSE06 supercell at one k-point, with the atoms held where r²SCAN left them after a search in PBEsol, and corrected for its size", "program": "VASP 6.6.1, with our DFT code for the band gap and the permittivities, and pydefect 0.10.1 for the correction"}, "notes": ["Charges from +2 to 0 were calculated, in a supercell of 80 atoms whose images lie 10.6 Å apart. There, at one mean-value k-point, away from Γ, VASP relaxed ten defect structures with PBEsol, and then, with r²SCAN, the best at each charge that the defect held. A relaxation stops, often at its first step in the second functional, once it is predicted to gain under 4 meV more in the first or 8 meV in the second, and that gain is counted. One that runs out of steps may have up to 50 meV left. The size correction (after Kumagai and Oba) uses a static permittivity of 13 to 146 by axis.", "VASP then ran HSE06 on four of the defect's structures and on the perfect cell, with the atoms held. Those are the states that were stable in r²SCAN or might become so, with any other spin that lay lowest in PBEsol but that neither of the two could hold, and the hybrid hasn't tested any other charge. The valence-band top is the perfect cell's highest level, moved by r²SCAN's step from its k-point to the true top, and the gap of 4.5 eV is HSE06's by our DFT code.", "Where Nb has a partly filled d or f shell, its levels are less sure, since its structures and spins come from semilocal functionals, and a hybrid too can misplace such a shell.", "Only the nearest neighbours are listed, so longer bonds may be left out.", "In such a compound of Nb, HSE06's gap may be too wide as well as too narrow, and the levels' depths err with it.", "The remaining notes are on the crystal's structure and ground state.", "In a wide-gap oxide of Ti, V, Nb, Ta, Mo or W, the gap in r²SCAN is typically 0 to 15% below the measured edge of absorption, by our tests."], "caution": "Some of these results are doubtful; see the notes after them.", "values": {"host_band_gap_eV": 4.48, "stable_charges": [2, 1, 0], "further_charges_may_be_stable": true, "transition_levels": [{"charges": "+2/+1", "above_valence_band_eV": 3.84, "below_conduction_band_eV": 0.64}, {"charges": "+1/0", "above_valence_band_eV": null, "below_conduction_band_eV": null}]}, "structure": {"cell": {"a": 7.042, "b": 9.358, "c": 7.524, "beta": 114.39}, "sites": [["Ba", "4e", 0, 0.3321, 0.25], ["Al", "4e", 0, 0.6898, 0.25], ["Nb", "4a", 0, 0, 0], ["O", "4e", 0, 0.0556, 0.25], ["O", "8f", 0.0856, 0.1989, 0.605], ["O", "8f", 0.204, 0.4281, 0.8987]], "relaxed_in": "r²SCAN", "starting_structure": "a guess, made by putting other elements into a known structure and scaling its cell"}, "ground_state": {"method": "r²SCAN", "program": "our DFT code", "energy_above_hull_meV_per_atom": 56, "magnetic_order": "none"}, "notes_on_the_results": {"notes": ["As the Fermi level rises through the gap, the defect's charge goes from +2 to +1, then 0. (+2/+1) lies 3.84 eV above the valence-band top and 0.64 eV below the conduction-band bottom. (+1/0) isn't settled: at a charge of 0, a further electron may well be held like the one before it, but this method can't show by how much. It isn't known whether the defect can turn negative.", "Counting from the valence-band top, the study from r²SCAN's energies, in the same gap, has (+2/+1) at 3.71 eV; (+1/0) not settled. That study's energy at a charge of +1 isn't plain r²SCAN's, whose self-interaction tends to spread a carrier. The trapped electron's energy is taken from its orbital, as calculated in the same structure without that carrier.", "At a charge of +2, it has 4 O at 1.85 to 1.89 Å, where Al had 4 O at 1.79 Å. At a charge of +1, with one unpaired electron and 66% of the atoms' spin on one Nb, it has 4 O at 1.86 to 1.89 Å, where Al had 4 O at 1.79 Å.", "In HSE06 some of the charge is in a band at a charge of 0, so that state is left out.", "At a charge of +2, HSE06 leaves a force of 0.9 eV/Å, net of any in the perfect cell, on an atom, so that state might gain up to some tenths of an eV by relaxing. With self-interaction taken out, the study in r²SCAN traps an electron 0.77 eV from the conduction-band bottom, at a charge of +1. Methods can differ by half an eV or more on such a carrier, even on one structure.", "These further numbers aren't settled. A state at a charge of 0 isn't counted, since some of the charge is in a band. If it is counted, then by HSE06's own states, at +2, +1 and 0, (+1/0) lies 0.29 eV below the conduction-band bottom. The energy of so spread an electron depends on the cell. At its one k-point, the perfect crystal's lowest empty level lies 0.00 eV above the conduction-band bottom, and the electron gains up to 0.12 eV by exchange with itself."], "on_the_method": {"known_error": "This sort of defect wasn't checked systematically, but donors' levels deeper than 0.1 eV were 0.3 eV from measured ones on average, and anion vacancies' 0.5 eV."}}, "run_times": {"this_property": ["Our DFT code, r²SCAN single point (16 atoms, 45 k-points): 12 s on 4 vCPUs (Intel Xeon).", "Our DFT code, HSE06 single point with band energies (16 atoms, 24 k-points, bands at 5 k-points): 64 s on 16 vCPUs (Intel Xeon).", "Our DFT code, r²SCAN single point with band energies (16 atoms, 84 k-points, bands at 4 k-points): 24 s on 4 vCPUs (Intel Xeon).", "Our DFT code, r²SCAN DFPT Γ-point phonons, permittivity and Born charges with their ground state (16 atoms, 45 k-points, further k-points of its own for the field's response): 67 s on 16 vCPUs (Intel Xeon).", "Our DFT code, r²SCAN DFPT Γ-point phonons with their ground state (16 atoms, 160 k-points): 63 s on 16 vCPUs (Intel Xeon).", "pydefect, finite-size charge corrections, 17 runs: 2 to 11 s each on 4 vCPUs (AMD EPYC), summing to 70 s.", "Its runs, timed or not, include those on the perfect crystal, and the semilocal search for the defect's structures."]}}